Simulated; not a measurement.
{"formula": "Y2FeCo", "space_group": "R3m", "property": "altermagnetism and spin splitting", "method": {"name": "r²SCAN+rVV10", "program": "dft", "known_error": "Its classing of a given order agreed with a second analysis for all 137 antiferromagnets in our tests, so it is as sure as the calculated order and structure."}, "notes": ["The remaining notes are on the crystal's structure and ground state.", "r²SCAN puts the magnetic metals Cr, Fe and Co too low in energy beside many of their compounds, so one that has been made can seem unstable, most of all where that element is among its competing phases.", "r²SCAN+rVV10 can give a metal moments that are too large, or that the real one lacks, and can choose the wrong order."], "structure": {"cell": {"a": 3.842, "c": 21.057}, "sites": [["Y", "3a", 0, 0, 0], ["Y", "3a", 0, 0, 0.1817], ["Fe", "3a", 0, 0, 0.4228], ["Co", "3a", 0, 0, 0.7593]], "relaxed_in": "r²SCAN+rVV10", "starting_structure": "a calculated one from the Alexandria database"}, "values": {"is_altermagnet": false, "largest_spin_moment_within_a_sphere_μB": 1.88}, "ground_state": {"method": "r²SCAN+rVV10", "program": "dft", "energy_above_hull_meV_per_atom": 100, "magnetic_order": "antiferromagnetic"}, "notes_on_the_results": {"notes": ["In the calculated order, spins are parallel out to 6.65 Å, and opposed in all of the Co–Fe pairs at 7.08 Å and in all at 7.30 Å. The real crystal's pattern can be another.", "It isn't an altermagnet, since a translation takes one spin's atoms to the other's, which makes the two spins' bands the same at every k-point. None of the orders that were searched is one."]}}